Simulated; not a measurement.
{"formula": "Ag3AmF7", "space_group": "Cm", "property": "band gap", "method": {"name": "HSE06, without phonons or spin–orbit coupling", "program": "our DFT code", "known_error": "We have no test on such magnets, and in our tests on four magnetic dioxides of actinides HSE06 missed the measured gap by 0.3 eV on average."}, "notes": ["With americium this gap may depend on the code: in our one test, of its diiodide, VASP's was 0.4 eV narrower than our DFT code's.", "HSE06's band edges were sought on its k-mesh, at points where the ground state's bands lie at or near their edges, and where its own levels pointed to a narrower gap. So a place that symmetry doesn't fix is usually taken from those bands, and is only rough.", "Spin–orbit coupling, which is left out, splits a partly filled f shell, and may change this gap markedly.", "Coordinates of k are in the reciprocal axes of the conventional cell.", "The remaining notes are on the crystal's structure and ground state.", "Nearly all the compounds of Am from which the hull is built are copies of like elements' compounds, so a missing competing phase is likelier than usual.", "A partly filled 5f shell has several states in r²SCAN, and a calculation can end in one that is up to 0.1 eV per atom above the lowest, with another gap and another ranking of the magnetic orders. In our tests against measurement, r²SCAN bound trivalent americium too weakly, by about 0.8 eV for each Am atom, and tetravalent by 0.4. So it can make americium divalent where it really isn't.", "The ground state's moments on americium are the spins alone, without the orbital moments that spin–orbit coupling brings. In trivalent americium, the usual kind, the orbital moment cancels the spin, so americium may really have no moment.", "r²SCAN puts the filled 5f levels of americium too high and the empty ones too low, so the real gap may be much wider than r²SCAN's, as it was by 1.5 to 2 eV in our tests of three dioxides.", "r²SCAN can choose the wrong magnetic order, or give one to a crystal that really has none."], "caution": "The crystal's structure or ground state is in some doubt; see the notes after the results.", "structure": {"cell": {"a": 8.243, "b": 7.765, "c": 6.885, "beta": 126.35}, "sites": [["Ag", "2a", 0, 0, 0], ["Ag", "4b", 0.0199, 0.2346, 0.515], ["Am", "2a", 0.5269, 0, 0.9907], ["F", "2a", 0.2171, 0, 0.8924], ["F", "2a", 0.6322, 0, 0.746], ["F", "2a", 0.8758, 0, 0.238], ["F", "4b", 0.1145, 0.2958, 0.2509], ["F", "4b", 0.3946, 0.2237, 0.7513]], "relaxed_in": "r²SCAN", "starting_structure": "a guess, made by putting other elements into another crystal's structure, with its cell estimated from like compounds, by learned potentials and a fit to DFT's volumes"}, "values": {"band_gap_eV": 1.65, "gap_type": "direct", "valence_top_at": "near k = (0, 0.53, 0)", "conduction_bottom_at": "near k = (0, 0.53, 0)", "least_direct_gap_eV": 1.65, "band_gap_with_spin_orbit_eV": null}, "ground_state": {"method": "r²SCAN", "program": "our DFT code", "energy_above_hull_meV_per_atom": 20, "band_gap_eV": 0.32, "band_gap_with_spin_orbit_eV": 0.34, "magnetic_order": "ferromagnetic", "kind_of_order_is_decided_in_this_method": false}, "notes_on_the_results": {"notes": ["Both edges belong to the majority spin.", "The conduction bands are as low at the zone-boundary point k = (0, 1, 0), to within 0.01 eV.", "HSE06 with spin–orbit coupling isn't set up here for magnets. The change that the coupling makes in r²SCAN would leave a gap of 1.68 eV, but what it does to this partly filled shell there needn't hold in HSE06.", "The remaining notes are on the crystal's structure and ground state.", "The magnetic order is undecided, since the lowest states are too close to rank with confidence."]}, "run_times": {"this_property": ["Our DFT code, HSE06 single point with band energies, 2 runs (11 atoms, 45 k-points, bands at 8 k-points, spin-polarised): 3.9 to 6.1 min each on 16 vCPUs (Intel Xeon).", "Our DFT code, PBEsol+U single point, 2 runs (11 atoms, 16 k-points, spin-polarised): 17 to 19 s each on 4 vCPUs (Intel Xeon).", "Our DFT code, PBEsol+U search for the lowest filling of the orbitals (11 atoms, 16 k-points, spin-polarised, light settings): 44 s on 4 vCPUs (Intel Xeon).", "Together these used 2.8 vCPU-hours."]}}